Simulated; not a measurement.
{"defect": "a vacancy of O", "passivant": "F", "place": "0.0 Å into the amorphous Al₂O₃ from interface 2, bixbyite In₂O₃(001) over amorphous Al₂O₃", "stack": "amorphous Al₂O₃ on bixbyite In₂O₃(001)", "series": ["the passivants of one O vacancy (at O177, a vacancy of O) in a stack of amorphous Al₂O₃ on bixbyite In₂O₃(001), by the passivant"], "model": "The clean cell has 230 atoms and is 10.2 × 10.2 Å in the plane. It repeats 15 Å of bixbyite In₂O₃ and 12 Å of amorphous Al₂O₃, with no vacuum. The periodic stack has 15 Å of bixbyite In₂O₃(001), at its own lattice, and 12 Å of amorphous Al₂O₃, with two abrupt interfaces and no hydrogen. The glass was melted and quenched between the crystal's faces, with springs to keep the crystal whole, on the learned potential NEP89, and then annealed on the learned potential PET-MAD, while a restraint kept the layers from polarising along the normal. This one was chosen from 8 that r²SCAN relaxed, by their energies, gaps, built-in fields and odd coordinations. r²SCAN aged it by keeping whichever of 140 local disturbances lowered it, and relaxed its atoms and its period. It is one model of many possible local structures. The disorder of so small a cell leaves a built-in field of about 0.5 V/nm in the film, in HSE06, which shifts its levels with depth.", "method": "Plane-wave PAW DFT in our DFT code, with waves that fade out about a cutoff of 510 eV and end at 561, the one k-point (¼, ¼, ¼) and 0.01 eV of Gaussian smearing. The meta-GGA r²SCAN and the screened hybrid HSE06 each relaxed all the atoms, at a fixed lattice. The learned potential PET-MAD, which knows no charge, relaxed 56 starts of the bare defect and 46 with the passivant, and proposed their forms. Rough neutral single points, and then the relaxed states' orbitals, suggested which charges could be stable with the Fermi level between about 0.0 and 4.2 eV on HSE06's scale below. No charge past ±4 was tried, nor past ±2 in a cell that differs from the clean one only by an O atom or an added H. r²SCAN relaxed the likeliest forms, and any that were built by rule, with the charge +2, +1 or 0 when bare and +1 or 0 with the passivant. In each charge that the bare defect or the passivated one held, it also relaxed any new form among the lowest two that another learned potential found from those forms and 32 or more distortions. For the bare and the passivated defect that search had two rounds, whose starts and forms are counted together, repeats included. The second had more and other distortions, and handed up to twice as many forms to r²SCAN. HSE06 relaxed the lowest of them, and further starts. Each charge's lowest state was then solved again with a free spin and a search for lower electronic states. A charge counts only if it stays at the defect, and its periodic images are removed by this study's own solution of Komsa and Pasquarello's model for layered dielectrics. The single points are only of the charges that HSE06 holds. So small a cell can't show a shallow level. A layer's band edges are calculated apart, in the same functional on a k-mesh, and lined up by the potential at its inner atoms. They are the bulk material's, and lack a thin layer's confinement, though a monolayer's are those of the lone sheet. A crystal's have r²SCAN's shift from spin–orbit coupling, which nothing else has, and a glass's lie in the tails of its bands. No energy has vibrations or temperature.", "known_errors": "Against 10 measured activation energies of H₂'s reaction with dangling bonds and of the H's loss, with zero-point terms, HSE06 was 0.35 eV off on average (16% of their size). That missed our marks, but beat predicting no change between like cases. The others' mean misses were: HISS 0.36 eV (17%), r²SCAN 0.39 eV (18%). At the Si and Ge of a channel, its barriers counted from H₂ in the gas were on average 0.33 eV too low (21%), and its energies to free an H atom 0.48 eV too high (18%). Some of the measured barriers count from H₂ dissolved in the oxide, which could move that first error by 0.1 eV (6%) either way. Those are all in Si, SiGe, SiC or SiO₂, and no other material's, passivant's or step's energy was checked. r²SCAN's anharmonic X–H stretches were on average 2.6% from 12 measured ones, some of them on free surfaces. That failed our check, as it did no better between like cases than predicting no change. Against 10 measured levels of dangling bonds at Si and SiC under SiO₂, HSE06 was 0.58 eV off on average (28% of the gap). That failed our check, as it did no better between like cases than predicting no change. On Si its +1/0 levels were on average 0.31 eV too low (28%), and its 0/−1 levels 0.13 eV too high (12%). On SiC those of a C adatom over a second-layer C, which may not be the measured centre, were 2.01 eV too high (62%). Against 46 measured levels of main-group defects in bulk crystals, placed in the middle of such stacks' channels, HSE06 gave a value for 43, and was 0.13 eV off on average (7% of the gap). That missed our marks, but beat predicting no change between like cases. Against 24 measured levels of transition metals placed likewise, HSE06 was 0.18 eV off on average (13% of the gap). That passed our check. Against 9 measured levels in insulators, which are less surely assigned, HSE06 gave a value for 7, and was 0.54 eV off on average (8% of the insulator's calculated gap), mostly too low. That missed our marks, but beat predicting no change between like cases. Against 36 measured valence offsets at insulators, HSE06 was 0.73 eV off on average (36% of their size), mostly too low. That missed our marks, but beat predicting no change between like cases. HSE06's isotropic hyperfine couplings were a median of 22% from 9 measured ones. That missed our marks, but beat predicting no change between like cases. A 4×4 k-mesh moved r²SCAN's formation energies of seven defects by up to 0.03 eV (about 1%) in a stack on Si that is 12 Å wide, and a Si vacancy's by 0.18 eV (about 5%) in one of 11 Å. The search for forms had one round unless the method says two, and it can miss a lower one, above all in a glass. After one round, a harder search put some charge over 0.1 eV lower in r²SCAN in 18 of 70 random defects, by 0.55 eV on average (19% of those formation energies) and up to 1.3. After two, a third round did so in 8 of 50 others, by 0.47 eV on average (23% of those formation energies) and up to 1.0. A state with fewer than two unpaired electrons had our DFT code's light search for lower electronic states, and its standard one lowered none of 180 such states. In 139 defects, VASP's r²SCAN levels on the same structures differed by 0.02 eV on average (0.8% of the first layer's HSE06 gap). In 73 cases drawn at random, a wider search from another seed found a passivated form over 0.1 eV lower in r²SCAN for 21, by up to 3.44 eV (74% of its binding energy). In 69 cases, VASP's r²SCAN binding energy on the same structures differed by 0.03 eV on average (0.5%).", "notes": ["The lone interstitial: In HSE06's charge −1 it brings the new bonds In3–O212, Al128–F231, Al133–O230, Al139–O204, Al155–O221 and Al164–F231. Charge +1 is lower in part of the gap, with holes in a new bond between two of the stack's anions beside the F.", "Where a charge has rebonded, that goes into its binding and reaction energies too.", "In HSE06 the valence band of amorphous Al₂O₃ reaches into the gap of bixbyite In₂O₃, to 0.47 eV, so a level or a Fermi level under that lies in that band.", "Bare: In HSE06's charge 0 every held start rebonded, so that the defect left the site at which it was made, or spread into the glass. A level to a charge that stayed includes that rearrangement, which needn't be undone when the carrier returns.", "Bare: In r²SCAN charge +1 lies 0.66 eV lower, by its relaxation alone, once the defect has moved to a site nearby, which isn't counted here.", "Bare: In HSE06 these atoms have left their sites in the clean stack, by up to 2.0 Å: in charge +2, Al154. The energies and levels of such a charge include that rearrangement.", "Bare: No vacancy was annealed. An ionic glass can close up around an ionised one, so charge +2 may reach lower forms, which would raise its levels. In two bulk cells of amorphous IGZO, anneals gained 0.5 to 0.9 eV, though much of that may have been the glass's own ageing.", "Bare: The defect may have further levels in its own layer's wider gap, since a charge whose orbital lies in the bands of bixbyite In₂O₃ can't be kept on it here.", "Bare: At a level outside the gap of bixbyite In₂O₃, one of the two charges would in time give its carrier to those bands. It stays at the defect here, since this thin cell's gap is wider or its own atoms hold it.", "With the passivant: Other charges were tried only in r²SCAN, which gave none that HSE06 took up. This cell can't show a shallow level.", "Bare: In HSE06's charge 0 the atoms that have moved or rebonded reach nearly or right across the cell, so that form may need its own periodic images. "], "conventions": "Edges, levels and orbitals count from each functional's own valence edge of bixbyite In₂O₃, where that layer comes nearest to the bare defect, though a lone interstitial inside that layer counts from the edge at its own place. A built-in field makes that edge vary with depth, which moves any energy that changes the charge. A binding energy is what it takes to remove the passivant, and a reaction energy is negative where passivation gives energy off. An energy at an edge or at mid-gap has the Fermi level there in bixbyite In₂O₃, and each defect in its lowest held charge. Atoms keep their numbers in the clean stack, added ones follow those, and z runs across the layers. Each near atom is at its periodic image nearest the defect, so a bond may cross the cell's edge. An IAO charge is an atom's charge in our DFT code's intrinsic atomic orbitals.", "band_edges_eV": {"HSE06": {"bixbyite In₂O₃": {"valence": 0.0, "conduction": 2.6}, "amorphous Al₂O₃": {"valence": 0.47, "conduction": 5.9}}, "HISS": {"bixbyite In₂O₃": {"valence": 0.0, "conduction": 3.55}, "amorphous Al₂O₃": {"valence": 0.4, "conduction": 6.91}}, "TASK": {"bixbyite In₂O₃": {"valence": 0.0, "conduction": 2.67}, "amorphous Al₂O₃": {"valence": 0.54, "conduction": 6.65}}, "r²SCAN": {"bixbyite In₂O₃": {"valence": 0.0, "conduction": 1.67}, "amorphous Al₂O₃": {"valence": 0.55, "conduction": 4.93}}, "G₀W₀ from HSE06, in the bulk crystal, on HSE06's scale, with no like correction to the defect's levels": {"known_error": "G₀W₀'s edges aren't shown to be better than the hybrids'. It has no vertex terms or vibrations, its gap of Si is 1.41 eV, or 26% over the 1.12 measured at room temperature, and a start from r²SCAN made seven crystals' gaps 6 to 15% narrower.", "bixbyite In₂O₃": {"valence": -0.86, "conduction": 2.54}}}, "binding_energy_eV": {"against a free F atom": {"with both in charge +1": {"HSE06": 6.3, "HISS": 6.37, "r²SCAN": 6.72}, "at the valence edge": {"HSE06": 3.22, "HISS": 2.69, "r²SCAN": 4.48}, "at mid-gap": {"HSE06": 4.52, "HISS": 4.47, "r²SCAN": 5.32}, "at the conduction edge": {"HSE06": 5.82, "HISS": 5.72, "r²SCAN": 6.15}}, "against interstitial F, as found at one place 5.2 Å into the amorphous Al₂O₃": {"at the valence edge, with that as the fluoride ion": {"HSE06": 2.46, "r²SCAN": 2.55}, "at mid-gap, with that as the fluoride ion": {"HSE06": 2.46, "r²SCAN": 2.55}, "at the conduction edge, with that as the fluoride ion": {"HSE06": 2.46, "r²SCAN": 2.55}, "at the valence edge, with that in its lowest charge, which in HSE06 is +1": {"r²SCAN": 2.55}}}, "reaction_energy_at_mid-gap_eV": {"exchanging atoms with F₂ molecules": {"HSE06": -3.74, "HISS": -3.82, "r²SCAN": -4.46}, "from HF, giving off 1/2 H₂": {"r²SCAN": -1.64}}, "effect on the gap of bixbyite In₂O₃": {"bare, it has the charge +2 across the gap, as a fixed charge or an ionised donor; with the passivant, it has the charge +1 across the gap, as a fixed charge or an ionised donor": ["HSE06", "r²SCAN"], "bare, it has a deep level in the gap, with a charge that has rebonded; with the passivant, it has the charge +1 across the gap, as a fixed charge or an ionised donor": ["HISS"]}, "lowest_held_charges_as_the_Fermi_level_rises_through_that_gap": {"bare": {"HSE06": ["+2"], "HISS": ["+2", "0"], "TASK": ["+2", "0"], "r²SCAN": ["+2"]}, "passivated": {"HSE06": ["+1"], "HISS": ["+1"], "r²SCAN": ["+1"]}}, "charge_transition_levels_eV": {"bare": {"+2/+1, which are never the lowest together in HSE06": {"HSE06": 3.08, "HISS": 3.67, "TASK": 2.35, "r²SCAN": 2.24}, "+2/0": {"HSE06": 2.69, "HISS": 3.29, "TASK": 2.04, "r²SCAN": 1.9}, "+1/0, which are never the lowest together in HSE06": {"HSE06": 2.3, "HISS": 2.9, "TASK": 1.73, "r²SCAN": 1.56}}, "passivated": "No deep level was found."}, "agreement_of_the_functionals": {"spread_of_the_binding_energy_at_mid-gap": "0.85 eV, or 19% of HSE06's binding energy", "all_give_the_reaction_with_the_elements_one_sign": true, "all_give_one_effect_on_the_gap": false}, "bare_at_mid-gap_in_HSE06": [{"charge": "+2", "net_spin_moment_mu_B": 0, "atoms": [{"atom": "Al142", "bonds_angstrom": {"O112": 1.701, "O175": 1.769, "O195": 1.822, "O169": 1.907}, "bond_angles_degrees": [100.8, 106.3, 106.5, 108.7, 111.2, 121.8], "iao_charge": 1.35, "iao_charge_in_the_clean_stack": 1.31}, {"atom": "Al154", "bonds_angstrom": {"O185": 1.718, "O111": 1.739, "O214": 1.806, "O186": 1.917}, "bond_angles_degrees": [85.8, 97.6, 102.2, 109.5, 118.3, 131.9], "iao_charge": 1.34, "iao_charge_in_the_clean_stack": 1.3}, {"atom": "In8", "bonds_angstrom": {"O96": 2.104, "O106": 2.107, "O92": 2.115, "O207": 2.215, "O202": 2.236}, "iao_charge": 1.26, "iao_charge_in_the_clean_stack": 1.25}, {"atom": "In5", "bonds_angstrom": {"O211": 2.079, "O107": 2.116, "O109": 2.12, "O91": 2.149, "O93": 2.23}, "iao_charge": 1.28, "iao_charge_in_the_clean_stack": 1.25}, {"atom": "In7", "bonds_angstrom": {"O207": 2.119, "O89": 2.126, "O96": 2.169, "O185": 2.235, "O108": 2.255}, "iao_charge": 1.28, "iao_charge_in_the_clean_stack": 1.27}, {"atom": "O167", "bonds_angstrom": {"Al149": 1.816, "Al123": 1.904, "Al139": 1.948}, "bond_angles_degrees": [94.6, 102.0, 143.9], "iao_charge": -0.87, "iao_charge_in_the_clean_stack": -0.85}, {"atom": "Al123", "bonds_angstrom": {"O111": 1.767, "O228": 1.808, "O179": 1.841, "O167": 1.904, "O189": 1.946}, "iao_charge": 1.29, "iao_charge_in_the_clean_stack": 1.25}, {"atom": "O207", "bonds_angstrom": {"Al126": 1.911, "In7": 2.119, "In8": 2.215}, "bond_angles_degrees": [94.7, 101.4, 153.1], "iao_charge": -0.82, "iao_charge_in_the_clean_stack": -0.85}], "distances_across_the_defect_angstrom": {"Al142–In5": 4.32, "In8–In5": 4.45, "Al142–In8": 4.48, "Al154–In8": 5.09, "Al154–In5": 5.09, "Al142–Al154": 6.28}, "new_bonds_angstrom": {"Al126–O179": 2.1, "Al127–O194": 2.15, "Al133–O230": 1.98, "Al137–O220": 2.13, "Al139–O204": 1.98, "Al142–O169": 1.91, "Al154–O186": 1.92}, "broken_bonds_angstrom": {"In7–O167": 2.82, "Al123–O207": 2.34, "Al128–O204": 2.91, "Al133–O196": 3.15, "Al139–O179": 2.36, "Al150–O165": 2.58, "Al154–O211": 3.55}, "largest_move_of_a_host_atom_angstrom": {"within 5 Å": 2.04, "beyond": 0.63}, "localised_orbitals": [{"eV": 4.58, "spin": "both", "filling": 0.0, "share_on_the_near_atoms": 0.41, "largest_shares": {"In8": 0.14, "In5": 0.06, "O106": 0.04, "O96": 0.03}}], "included_correction_for_periodic_images_eV": 0.07}], "passivated_in_HSE06": [{"charge": "+1", "net_spin_moment_mu_B": 0, "atoms": [{"atom": "F231", "bonds_angstrom": {"Al142": 1.856, "In8": 2.21, "In5": 2.38}, "bond_angles_degrees": [94.4, 118.3, 142.0], "iao_charge": -0.48}, {"atom": "Al128", "bonds_angstrom": {"O221": 1.736, "O213": 1.797, "O196": 1.803, "O228": 1.816}, "bond_angles_degrees": [95.9, 98.0, 98.1, 107.1, 131.0, 131.4], "iao_charge": 1.36, "iao_charge_in_the_clean_stack": 1.32}, {"atom": "O204", "bonds_angstrom": {"Al139": 1.871, "Al157": 1.888, "Al150": 1.911}, "bond_angles_degrees": [91.1, 115.0, 153.8], "iao_charge": -0.88, "iao_charge_in_the_clean_stack": -0.88}, {"atom": "Al133", "bonds_angstrom": {"O180": 1.854, "O217": 1.879, "O210": 1.926, "O221": 1.98, "O165": 2.071, "O230": 2.107}, "iao_charge": 1.32, "iao_charge_in_the_clean_stack": 1.32}, {"atom": "O196", "bonds_angstrom": {"Al128": 1.803, "Al158": 1.811, "Al150": 2.013}, "bond_angles_degrees": [104.1, 118.8, 136.0], "iao_charge": -0.88, "iao_charge_in_the_clean_stack": -0.88}, {"atom": "Al139", "bonds_angstrom": {"O109": 1.836, "O212": 1.861, "O204": 1.871, "O179": 1.908, "O167": 1.918}, "iao_charge": 1.28, "iao_charge_in_the_clean_stack": 1.28}, {"atom": "O175", "bonds_angstrom": {"Al142": 1.794, "Al157": 1.832, "Al154": 1.902}, "bond_angles_degrees": [113.1, 122.2, 123.5], "iao_charge": -0.9, "iao_charge_in_the_clean_stack": -0.89}], "new_bonds_angstrom": {"In3–O212": 2.32, "In5–F231": 2.38, "In8–F231": 2.21, "O109–Al142": 2.06, "Al133–O230": 2.11, "Al137–O220": 2.23, "Al139–O204": 1.87, "Al142–F231": 1.86, "Al154–O175": 1.9}, "broken_bonds_angstrom": {"Al128–O204": 3.17, "Al133–O196": 3.04, "Al139–O175": 3.13}, "largest_move_of_a_host_atom_angstrom": {"within 5 Å": 1.35, "beyond": 0.62}, "included_correction_for_periodic_images_eV": 0.03, "near_atoms_angstrom": {"F231": [0.0, 0.0, 0.0], "Al142": [-0.7, 1.07, -1.34], "In8": [-1.23, -1.68, 0.74], "In5": [1.6, 1.61, 0.71], "O175": [0.8, 0.64, -2.23], "Al154": [2.04, -0.63, -1.56], "O106": [-2.19, -0.05, 1.71], "O112": [-1.96, 1.95, -0.51], "O195": [-1.81, -0.26, -2.15], "O109": [0.42, 2.7, -0.75], "O96": [0.39, -2.25, 1.98], "O185": [2.47, -1.76, -0.21], "O93": [2.38, 0.11, 2.06], "O91": [0.13, 2.4, 2.05], "O211": [3.05, -0.68], "O207": [-0.34, -3.34, -0.72], "O111": [1.26, -2.1, -2.48], "Al157": [0.82, 1.27, -3.95], "Al139": [1.3, 3.72, -2.0], "O212": [2.94, 3.44, -1.17], "O204": [1.66, 2.93, -3.66], "O179": [-0.31, 4.6, -2.53], "O167": [1.93, -4.64, -1.75], "O228": [1.14, -4.13, -4.28], "Al150": [2.41, 2.9, -5.42], "O196": [0.62, 3.4, -6.19], "O213": [-1.39, 4.84, -5.06], "Al128": [0.31, 5.07, -5.58], "Al158": [-0.11, 2.32, -7.46], "O221": [1.0, -4.22, -6.91], "O165": [3.14, 4.98, -5.73], "O210": [2.97, 3.28, -7.26], "O217": [2.98, -3.23, -8.07], "Al133": [2.6, -5.04, -7.73], "O230": [4.71, -4.95, -7.74], "O180": [1.81, 4.96, -9.39]}}], "higher_forms_with_the_passivant": {"charge +1": {"r²SCAN": [{"eV_higher": 0.22, "net_spin_moment_mu_B": 0, "new_bonds_angstrom": {"In5–F231": 2.38, "Al126–O179": 2.18, "Al132–O175": 2.09, "Al142–O169": 1.88, "Al154–F231": 1.87}}, {"eV_higher": 0.38, "net_spin_moment_mu_B": 0, "new_bonds_angstrom": {"In8–F231": 2.32, "Al133–O230": 2.12, "Al139–O204": 1.98, "Al142–F231": 1.84}, "broken_bonds_angstrom": {"Al128–O204": 2.82, "Al133–O196": 2.97}}]}}, "charges_tried_and_not_held_with_the_passivant": {"r²SCAN": {"0": "an electron lay in the stack's own empty states, wholly or in part"}}, "run_times": ["r²SCAN relaxation in our DFT code, 52 runs (229 to 231 atoms): 73 to 1,258 s each on 16 vCPUs (AMD EPYC, AMD EPYC 9755, AMD EPYC 9R45, Intel Xeon, Intel Xeon 6975P-C, Intel Xeon Platinum 8259CL).", "search of the defect's forms with the learned potential PET-MAD, 6 runs (229 to 231 atoms): 152 to 579 s each on 16 vCPUs (AMD EPYC, Intel Xeon).", "r²SCAN single point with a search for lower states in our DFT code, 9 runs (229 to 231 atoms): 100 to 406 s each on 16 vCPUs (AMD EPYC, Intel Xeon).", "r²SCAN rough single points on the proposed forms in our DFT code, 15 runs (229 to 231 atoms): 41 to 177 s each on 16 vCPUs (AMD EPYC, AMD EPYC 9755, Intel Xeon, Intel Xeon 6975P-C).", "relaxations with a learned potential, and not DFT, 12 runs (229 to 231 atoms): 7 to 28 s each on one shared H100.", "HSE06 relaxation in our DFT code, 2 runs (230 atoms): 186 to 539 s each on 16 vCPUs (AMD EPYC, Intel Xeon).", "HSE06 single point with a search for lower states in our DFT code, 5 runs (229 to 230 atoms): 371 to 1,988 s each on 32 vCPUs (AMD EPYC, Intel Xeon).", "HSE06 relaxation in our DFT code, 4 runs (229 atoms): 15 to 23 s each on one H100.", "HISS single point with a search for lower states in our DFT code, 5 runs (229 to 230 atoms): 462 to 1,760 s each on 32 vCPUs (AMD EPYC, AMD EPYC 9755, Intel Xeon).", "TASK single point with a search for lower states in our DFT code, 4 runs (229 to 230 atoms): 94 to 182 s each on 16 vCPUs (AMD EPYC, Intel Xeon).", "HSE06 relaxation in our DFT code, 4 runs (231 atoms): 12 to 23 s each on one H200.", "HSE06 single point with a search for lower states in our DFT code, 3 runs (231 atoms): 26 to 43 s each on one H200."]}